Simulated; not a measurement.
{"formula": "RbCaMnCl6", "space_group": "C2", "property": "refractive index and optical absorption", "method": {"name": "r²SCAN+U+rVV10 by independent particles, moved to HSE06's gap, without excitons, local fields, phonons or spin–orbit coupling", "program": "dft", "known_error": "We have no test on magnets, and in our tests on 54 other crystals with direct gaps over 1.2 eV, it missed the refractive index measured below the gap by 3% on average."}, "notes": ["The onsets share the error of HSE06's gap. In our tests on 44 magnetic insulators of 3d metals, HSE06 missed the measured gap, mostly an edge of absorption, by 0.7 eV on average, and was usually too wide.", "Coordinates of k are in the reciprocal axes of the conventional cell.", "The remaining notes are on the crystal's structure and ground state.", "In our tests on five chlorides and bromides, the gap in r²SCAN with a U was up to 1.5 eV too narrow.", "r²SCAN+U+rVV10 can choose the wrong magnetic order, or give one to a crystal that really has none."], "caution": "Some of these results are doubtful; see the notes after them.", "values": {"refractive_index_at_long_wavelengths": 1.72, "electronic_permittivity": 2.96, "refractive_index_at_589_nm": 1.73, "refractive_index_at_589_nm_by_polarisation": {"at 37° from a": 1.55, "at 40° from c": 1.79, "along b": 1.83}, "birefringence_at_long_wavelengths": 0.157, "birefringence_at_589_nm": 0.279, "abbe_number": null, "onset_of_direct_absorption_at_1_per_μm_eV": 1.99, "onset_above_band_gap_eV": 0.05, "onset_of_direct_absorption_at_10_per_μm_eV": 2.67, "direct_absorption_at_589_nm_per_μm": 1.0, "efficiency_of_an_ideal_solar_cell_0.5_μm_thick_by_direct_absorption_percent": 11.3}, "structure": {"cell": {"a": 6.96, "b": 11.091, "c": 7.053, "beta": 92.98}, "sites": [["Rb", "2a", 0, 0, 0], ["Ca", "2b", 0, 0.6766, 0.5], ["Mn", "2b", 0, 0.3269, 0.5], ["Cl", "4c", 0.1383, 0.4759, 0.6922], ["Cl", "4c", 0.1626, 0.1825, 0.6859], ["Cl", "4c", 0.2169, 0.8161, 0.7285]], "relaxed_in": "r²SCAN+U+rVV10 (U = 1.7 eV on Mn)", "starting_structure": "a calculated one from the Alexandria database"}, "ground_state": {"method": "r²SCAN+U+rVV10", "program": "dft", "energy_above_hull_meV_per_atom": 67, "magnetic_order": "ferromagnetic", "kind_of_order_is_decided_in_this_method": false}, "notes_on_the_results": {"notes": ["Every transition is moved up by 1.11 eV, which makes the least direct gap 1.96 eV, as in HSE06. The band gap in HSE06 is 1.94 eV, and without phonons nothing is absorbed between the two.", "The transition across r²SCAN+U+rVV10's least direct gap, at a point near k = (0, 0.67, 0.5), is forbidden or nearly so: its Kane energy 2|p|²/m is under 0.01 eV. The first transition at that point whose mean Kane energy is 1 eV or more lies 2.80 eV higher.", "The polarisations' onsets lie close together: their spread, from where one reaches 1 per μm to where all do, is 0.04 eV.", "Up to 9 eV, the mean ε₂, smoothed by 0.1 eV, has 6 peaks, of which the lowest in energy and the most prominent are 1.1 at 2.8 eV, 1.1 at 3.6 eV, 3.1 at 5.0 eV and 2.0 at 6.3 eV.", "Light of 589 nm lies above the direct gap, so the index there is the real part of a complex one, which we haven't tested and which can change fast with the wavelength. The mean index rises by 0.1397 from 656 to 486 nm, for an Abbe number of 5.2, which doesn't count, since the crystal absorbs at or near those wavelengths.", "Sunlight (AM1.5G) offers 16.1 mA/cm² above the band gap of 1.94 eV, of which a film 500 nm thick on a mirror, with no reflection at its front, absorbs 7.6. With only the radiative loss of a perfect absorber with that gap, a film's efficiency would be 11.3%. That is as uncertain as the absorption near the edge.", "The shift exceeds the gap that it corrects, so the strength of the absorption near the edge is uncertain. Where that absorption is strong, the index is uncertain too, even at long wavelengths. In a magnet one shift for all transitions is crude, and those within an ion's own shell, which colour many such crystals, are missing.", "The remaining notes are on the crystal's structure and ground state.", "The magnetic order is undecided, since the lowest states are too close to rank with confidence."]}, "run_times": {"this_property": ["HSE06 single point with band energies (9 atoms, 30 k-points, bands at 5 k-points, spin-polarised): 41 s on 16 vCPUs (Intel Xeon).", "r²SCAN+U+rVV10 single point with independent-particle optics (9 atoms, 192 k-points, 96-point k-mesh for the optics, 98 bands, k·p interpolation between the k-points, spin-polarised): 68 s on 16 vCPUs (Intel Xeon).", "r²SCAN+U+rVV10 single point with independent-particle optics (9 atoms, 192 k-points, 1 k-point for the optics, 25 empty bands, spin-polarised): 49 s on 16 vCPUs (Intel Xeon).", "Together these used 42 vCPU-minutes."]}}